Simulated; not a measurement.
{"property": "XPS core-level shifts at a defect", "host": "zircon, ZrSiO₄", "formula": "ZrSiO4", "space_group": "I4_1/amd", "defect": "F on a site of O next to an interstitial H", "symbol": "F_O–H_i(0)", "charge": 0, "series": ["Core-level shifts of F in zircon, ZrSiO₄", "Core-level shifts of the host's atoms around a guest on a site of O next to an interstitial H in zircon, ZrSiO₄"], "method": "Every value is calculated by DFT, and not measured, in the plane-wave PAW program VASP 6.6.1. The cell has 180 sites, on a lattice from r²SCAN in our DFT code, with one mean-value k-point, a cutoff of 410 eV and the PAW files F, H, O, Si_GW and Zr_sv. The start is the lowest state of this charge in an earlier search of many sites, shapes and spins, in r²SCAN and HSE06. Its relaxation is in the meta-GGA r²SCAN, as a closed shell. That state's bonds, charges and core levels are used to choose at most three atoms, within 5.5 Å of the defect. On that structure, r²SCAN, the screened hybrid HSE06 and the GGA PBEsol give each one's binding energy as the difference of two total energies (ΔSCF), without and with a whole core hole. Its electron leaves the cell, the valence electrons relax, and the atoms and the other core electrons are held. The hole has no spin, and there is no spin–orbit coupling. Such an energy holds a constant of the PAW file, so only its shift is given, from a reference in the same supercell. Our own code aligns each cell with the perfect one by its far atoms' core levels, and takes out the potential of a charged defect's images, as Kumagai and Oba's point charges (Phys. Rev. B 89, 195205) in the crystal's calculated static permittivity. Bader charges are from critic2, with the smooth valence density summed in the whole density's basins, so they can differ from all-electron ones. The warm-ups start from neutral atoms' density, which in a charged cell draws a harmless warning from VASP's mixer (BRMIX).", "definitions": "A positive shift is to a higher binding energy. It's that between two peaks of one sample, with one Fermi level, in the limit of few defects. A defect that moves the Fermi level also moves all the peaks together, which isn't counted. A charged defect's own potential is counted, with no screening by free carriers or by a nearby defect of the other sign. The initial-state part is from the Kohn–Sham core level in the ground state, and the screening part is the rest, which is negative where the electrons screen the hole better than at the reference. The final state is the one that an SCF with a closed shell reached, and there are no satellites, widths or intensities. Few atoms lie beside a dilute defect, so a shift doesn't show that its peak could be seen. A small v is a vacancy.", "lab_check": "This method missed its lab check, whose mark was a mean miss of 25%. On 36 shifts of a host's atom with one or two known bonds changed, r²SCAN's mean miss was 0.63 eV, or 56% of the measured shifts' mean size (59% in HSE06 and 52% in PBEsol). Of the 34 that were measured at 0.3 eV or more, it gave 33 the right sign and 1 almost no shift, but it gave the smaller shift of Si–H in silicon the wrong sign. All are lines of O, C, Si, Ge or As, so no metal's line was checked, and none was measured at a lone defect in a bulk crystal. They are of the same bond at a surface, at an interface or in a film, where its strain, screening and charge differ. Our shift was too large in 13 of the 14 where our defect was charged (mostly O–H), and too small in 15 of the 22 where it was neutral. On 6 shifts between two forms of a guest, mostly in heavily doped or implanted samples, r²SCAN's mean miss was 2.55 eV (89%), with every sign right. Most of that miss is from two shifts in SiO₂ between forms of opposite charge, which it made about 2.5 times too large.", "known_error": "In our tests in r²SCAN, a cell about twice as large moved 35 shifts at 16 charged defects by a mean 0.02 eV (1.5% of their mean size) and at most 0.08, and 12 shifts at 6 neutral ones by a mean 0.04 eV (6%) and at most 0.15, at a deep defect in silicon. A cutoff of 600 eV with harder PAW files for the light elements moved 20 shifts by a mean 0.01 eV (0.7%). Like atoms' core levels in the perfect cells differ by up to 0.04 eV, and mostly by under 0.01, so a shift of under 0.1 eV means little. Searching 61 defects again, with three times the random moves, found a lower state at 7 of their 183 stable charges (4%).", "notes": ["H has no core level.", "In our tests on a few gas molecules, the frozen core of this PAW file for Si made Si 2p shifts about 10% larger than all-electron ΔSCF's in PySCF with bonds to F or Cl, and about 20% with bonds to O."], "lines": [{"line": "F 1s", "atom": "F2", "which": "the defect's own F", "neighbours_in_r²SCAN": "1 Si at 2.12 Å, 2 Zr at 2.19 to 2.25 Å and 7 O at 2.37 to 2.74 Å", "Bader_charge_in_r²SCAN_e": -0.81, "against": "the line of F_O(+1) in the same crystal", "shift_eV": {"r²SCAN": -3.14, "HSE06": -3.16, "PBEsol": -2.96}, "agreement_between_methods": "The three methods agree on the sign. They span 0.20 eV, or 6% of their mean size.", "parts_in_r²SCAN_eV": {"initial_state": -2.56, "screening": -0.58}, "alignment_and_images_included_in_r²SCAN_eV": -0.24, "reference_sites_in_r²SCAN": [{"neighbours": "1 Si at 1.68 Å and 2 Zr at 2.31 to 2.53 Å", "Bader_charge_e": -0.87}]}, {"line": "Si 2p", "atom": "Si3", "which": "the Si whose bonds the defect changes most, or one of several such, which is on or near a site of its own, 1.5 Å from the nearest part of the defect", "neighbours_in_r²SCAN": "1 H at 1.45 Å, 3 O at 1.64 to 1.65 Å and 1 F at 2.12 Å", "Bader_charge_in_r²SCAN_e": 3.08, "against": "the line of Si in the perfect crystal", "shift_eV": {"r²SCAN": -0.47, "HSE06": -0.46, "PBEsol": -0.47}, "agreement_between_methods": "The three methods agree on the sign. They span 0.01 eV, or 2% of their mean size.", "parts_in_r²SCAN_eV": {"initial_state": -0.31, "screening": -0.16}, "alignment_and_images_included_in_r²SCAN_eV": 0.01, "reference_sites_in_r²SCAN": [{"neighbours": "4 O at 1.62 Å", "Bader_charge_e": 3.19}]}, {"line": "O 1s", "atom": "O5", "which": "of the O at and around the defect, the one with the largest initial-state shift, which is on or near a site of its own, 2.2 Å from the nearest part of the defect", "neighbours_in_r²SCAN": "1 Si at 1.65 Å and 2 Zr at 2.11 to 2.17 Å", "Bader_charge_in_r²SCAN_e": -1.45, "against": "the line of O in the perfect crystal", "shift_eV": {"r²SCAN": -0.49, "HSE06": -0.48, "PBEsol": -0.46}, "agreement_between_methods": "The three methods agree on the sign. They span 0.03 eV, or 6% of their mean size.", "parts_in_r²SCAN_eV": {"initial_state": -0.38, "screening": -0.11}, "alignment_and_images_included_in_r²SCAN_eV": 0.01, "reference_sites_in_r²SCAN": [{"neighbours": "1 Si at 1.62 Å and 2 Zr at 2.13 to 2.28 Å", "Bader_charge_e": -1.48}]}], "structure_in_r²SCAN": {"shape": "One H lies between the sites, with 1 Si at 1.45 Å. One F lies 0.75 Å from a 3-fold site of O, with 1 H at 2.03 Å, 1 Si at 2.12 Å, 2 Zr at 2.19 to 2.25 Å and 7 O at 2.37 to 2.74 Å. Those two atoms are 2.03 Å apart.", "largest_force_eV_per_Å": 0.03, "triplet_above_the_closed_shell_at_this_structure_and_k_point_eV": 5.01, "nearest_and_most_shifted_atoms": {"columns": "atom, x, y and z (Å from the defect's middle), Bader charge (e), and initial-state shift (eV; F 1s, O 1s, Si 2p and Zr 3d) from its own site in the perfect crystal, or for one of the defect's own atoms from its reference", "rows": ["H1 -0.875 0.093 0.506 -0.66 –", "F2 0.875 -0.093 -0.506 -0.81 -2.56", "Si3 -0.027 1.201 0.913 +3.08 -0.31", "Zr4 0.197 -2.170 -0.691 +2.75 +0.27", "O5 -1.089 1.602 2.112 -1.45 -0.38", "Zr6 0.220 1.216 -2.218 +2.76 +0.14", "O7 -3.174 -0.004 0.438 -1.48 -0.02", "O8 -1.034 -2.142 1.225 -1.48 +0.05", "O9 0.132 -0.896 -2.608 -1.48 +0.00", "O10 2.324 1.329 -1.823 -1.46 -0.06", "O11 0.137 2.320 -0.275 -1.49 +0.02", "O12 2.277 -2.211 -1.105 -1.48 -0.04", "O13 -1.888 1.148 -1.728 -1.49 +0.01", "O14 1.388 -2.098 1.240 -1.48 +0.05", "O15 1.296 1.133 1.889 -1.48 -0.14", "O16 3.472 -0.016 0.372 -1.48 -0.02", "Zr17 0.149 1.246 3.854 +2.74 -0.18", "O18 -1.937 1.181 4.313 -1.49 -0.16", "O19 0.189 -4.216 -0.255 -1.47 +0.16", "Zr20 0.172 4.479 -0.658 +2.75 +0.15"]}, "references": {"F_O(+1)": "One F lies on a 3-fold site of O, with 1 Si at 1.68 Å and 2 Zr at 2.31 to 2.53 Å."}, "primitive_cell_Å": ["3.3114 3.3114 2.9940", "-3.3114 -3.3114 2.9940", "3.3114 -3.3114 -2.9940"], "supercell_matrix": [[-3, -2, -2], [2, 0, -1], [0, -1, 2]], "nearest_image_Å": 13.8}, "run_times": ["r²SCAN relaxation in VASP, with core levels and a triplet's single point, 2 runs (180 to 181 atoms): 1,464 to 1,967 s each on 16 vCPUs (AMD EPYC, Intel Xeon).", "r²SCAN relaxation of the perfect cell in VASP, with core levels (180 atoms): 726 s on 16 vCPUs (AMD EPYC).", "r²SCAN single point in VASP, and its Bader charges in critic2, 3 runs (180 to 181 atoms): 317 to 618 s each on 16 vCPUs (AMD EPYC, Intel Xeon).", "r²SCAN single points without a core hole and with each, in VASP, from a semilocal warm-up, 4 runs (180 to 181 atoms): 454 to 1,167 s each on 16 vCPUs (AMD EPYC, Intel Xeon).", "HSE06 single point without a core hole, in VASP, from a semilocal warm-up, 3 runs (180 to 181 atoms): 1,564 to 1,639 s each on 16 vCPUs (AMD EPYC, Intel Xeon).", "HSE06 single point with a core hole, in VASP, from a semilocal warm-up, 6 runs (180 to 181 atoms): 1,198 to 2,242 s each on 16 vCPUs (AMD EPYC).", "PBEsol single points without a core hole and with each, in VASP, from a semilocal warm-up, 4 runs (180 to 181 atoms): 409 to 717 s each on 16 vCPUs (AMD EPYC, Intel Xeon).", "PBEsol single point without a core hole, in VASP, from a semilocal warm-up (180 atoms): 254 s on 16 vCPUs (AMD EPYC)."]}